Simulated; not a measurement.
{"material": "amorphous Si₆₂Zr₂₂Al₁₆ oxynitride with 25% N", "family": "silicate glasses and oxynitrides", "design": {"base": "Si", "second": "Al", "second_percent": 16, "third": "Zr", "third_percent": 22, "fourth": null, "fourth_percent": 0, "nitrogen": 25}, "nominal_atomic_percent": {"Al": 5.91, "N": 15.76, "O": 47.29, "Si": 22.91, "Zr": 8.13}, "method": "One cell of this glass, which learned potentials quenched from the melt and DFT then relaxed. One cell's values scatter about the glass's. Springs kept the hot anions from pairing. So fast a quench leaves more disorder than a real glass has, and the composition may really crystallise or unmix. VASP then calculated the cells in r²SCAN+rVV10 at one k-point, without spin. A cell counts as relaxed if no force is over 0.15 eV/Å. A learned potential proposes how the ions follow a strain or a field, and directions in which it slides are pinned. That can leave one cell's modulus a fifth too high. The moduli are Voigt's averages, an upper bound. Neighbours are counted within 1.32 times the cation's usual distance to its three nearest anions, and their means are over the cations. The mean bond length averages each kind of bond's median. The formation energy is from the elements' crystals and molecules, whose runs had their own cutoff and k-meshes, with no correction. The electrons' responses are plain r²SCAN's. The spectrum is of independent electrons on a finer mesh, with the empty bands raised by HSE06's shift. Tauc's line is fitted where α is 30,000 to 200,000 per cm, and no gap is given where it ends well below the cells' lowest transitions. The index is at 633 nm, from ε∞ in a finite field, with that spectrum's dispersion.", "check_against_measurements": {"summary": "Against measurements on dense films and bulk glasses of oxides and oxynitrides, this method's mean error, and its root-mean-square error in a change, were: density 1% low and 5% (45 cases); Young's modulus 18% low and 21% (29 cases); index 1% high and 3% (34 cases); dielectric constant κ 3% low and 37% (76 cases); Tauc gap 13% low and 23% (31 cases, and 1 with no value). Over amorphous materials of all sorts, they were 1% high and 2% for 50 bond lengths, and 1% high and 13% for 53 coordination numbers. No formation energy or thermal conductivity was compared.", "properties": {"density": {"bar": "met", "least_change_taken_as_resolved": "12%"}, "Young's modulus": {"bar": "missed, with an error in a change of 21% (23% among films), against a bar of 11% and 64% for predicting no change", "least_change_taken_as_resolved": "26%"}, "refractive index": {"bar": "missed, with an error in a change of 4.1% among films, against a bar of 3.5% and 19% for predicting no change", "least_change_taken_as_resolved": "7%"}, "dielectric constant κ": {"bar": "missed, with an error in a change of 37% (45% among films), against a bar of 15% and 90% for predicting no change", "least_change_taken_as_resolved": "45%"}, "Tauc gap": {"bar": "missed, with an error in a change of 23%, against a bar of 9% and 39% for predicting no change", "least_change_taken_as_resolved": "26%"}, "mean bond length": {"bar": "missed, with an error in a change of 2.7% among films, against a bar of 2% and 22% for predicting no change", "least_change_taken_as_resolved": "4%"}, "mean coordination number": {"bar": "missed, with an error in a change of 13% (15% among films), against a bar of 10% and 69% for predicting no change", "least_change_taken_as_resolved": "17%"}}}, "atoms_in_the_cell": {"Al": 6, "N": 16, "O": 47, "Si": 23, "Zr": 8}, "density_g_per_cm3": 3.294, "youngs_modulus_gpa": 108.681, "mean_coordination": 4.351, "mean_bond_length_angstrom": 1.804, "formation_energy_ev_per_atom": -2.592, "static_dielectric_constant": 9.12, "refractive_index": 1.816, "tauc_gap_ev": 4.124, "bulk_modulus_gpa": 84.772, "shear_modulus_gpa": 42.245, "electronic_dielectric_constant": 3.21, "hse06_gap_between_levels_at_gamma_ev": 4.352, "failures": [], "structure_from_the_learned_potential": {"cubic_cell_side_angstrom": 10.833, "positions_angstrom": {"Al": [[8.245, 3.4, 2.648], [8.206, 4.847, 0.284], [0.281, 8.634, 1.208], [8.619, 4.823, 8.024], [7.175, 2.95, 5.391], [7.671, 10.127, 8.265]], "N": [[9.095, 9.864, 4.413], [2.828, 2.042, 5.91], [2.117, 9.136, 1.524], [0.852, 0.244, 4.513], [10.107, 2.695, 2.89], [1.871, 4.524, 7.402], [10.632, 5.467, 3.862], [0.364, 3.071, 5.487], [8.319, 7.339, 3.004], [4.573, 4.941, 7.539], [4.644, 10.206, 1.713], [6.521, 9.44, 5.481], [3.546, 9.492, 9.043], [9.289, 4.705, 9.703], [10.731, 2.815, 8.339], [7.028, 9.753, 2.608]], "O": [[1.949, 6.947, 3.023], [0.539, 0.822, 1.599], [1.909, 0.993, 8.73], [4.974, 0.967, 4.635], [4.851, 6.958, 9.751], [5.468, 7.689, 4.025], [5.583, 4.012, 5.143], [4.552, 8.04, 6.65], [0.241, 8.843, 10.352], [6.508, 6.456, 6.034], [0.423, 0.7, 6.8], [10.447, 2.797, 0.248], [4.654, 2.66, 1.056], [1.38, 4.326, 10.032], [2.993, 1.079, 2.613], [5.356, 2.114, 6.961], [6.147, 9.165, 8.291], [2.191, 6.853, 9.666], [10.575, 7.019, 1.591], [7.111, 0.889, 8.472], [4.178, 10.591, 6.789], [9.792, 9.552, 2.042], [3.354, 9.094, 3.886], [9.966, 4.975, 6.935], [7.174, 6.276, 0.384], [6.09, 2.94, 9.652], [3.934, 3.519, 3.318], [2.341, 5.582, 5.028], [7.712, 1.242, 5.351], [8.579, 3.797, 4.494], [6.431, 8.875, 0.276], [8.597, 8.949, 9.24], [7.319, 3.995, 6.963], [0.05, 8.871, 7.738], [4.483, 1.141, 9.158], [2.777, 0.496, 0.128], [8.72, 10.137, 6.853], [6.61, 0.842, 0.524], [0.591, 7.802, 5.089], [10.189, 0.176, 9.139], [6.674, 2.812, 3.313], [4.154, 7.447, 1.695], [5.921, 5.248, 2.698], [7.185, 5.929, 8.348], [7.402, 3.32, 0.935], [1.905, 3.166, 1.693], [8.891, 4.955, 1.945]], "Si": [[1.244, 1.537, 5.564], [6.138, 2.4, 0.376], [9.637, 6.273, 2.643], [0.444, 2.433, 1.562], [3.158, 0.275, 9.421], [10.709, 3.769, 9.806], [10.224, 9.34, 9.129], [3.023, 10.645, 1.559], [6.168, 5.267, 7.127], [0.355, 1.188, 8.368], [0.339, 3.902, 7.04], [3.369, 2.57, 2.113], [4.277, 1.198, 6.06], [5.502, 3.941, 3.519], [10.238, 3.825, 4.284], [4.575, 9.299, 7.692], [5.804, 1.786, 8.512], [1.165, 6.449, 4.356], [6.213, 10.216, 1.181], [5.849, 7.87, 5.608], [8.522, 9.019, 3.014], [7.864, 10.458, 5.487], [2.964, 8.12, 2.663]], "Zr": [[10.251, 0.494, 3.221], [10.735, 9.506, 5.862], [6.719, 7.507, 9.651], [5.151, 9.999, 3.82], [6.294, 7.13, 2.216], [2.883, 5.156, 8.976], [3.36, 4.202, 5.987], [3.351, 8.06, 10.539]]}}, "structure_relaxed_by_dft": {"cubic_cell_side_angstrom": 10.822, "positions_angstrom": {"Al": [[8.229, 3.415, 2.642], [8.18, 4.846, 0.276], [0.272, 8.641, 1.23], [8.621, 4.851, 8.01], [7.192, 2.943, 5.392], [7.674, 10.11, 8.268]], "N": [[9.095, 9.827, 4.42], [2.829, 2.036, 5.88], [2.1, 9.124, 1.564], [0.813, 0.25, 4.503], [10.093, 2.714, 2.878], [1.894, 4.48, 7.384], [10.613, 5.464, 3.854], [0.348, 3.06, 5.48], [8.292, 7.33, 2.99], [4.573, 4.918, 7.537], [4.636, 10.178, 1.743], [6.534, 9.423, 5.491], [3.507, 9.482, 8.991], [9.279, 4.728, 9.692], [10.705, 2.822, 8.324], [7.032, 9.777, 2.63]], "O": [[1.963, 6.899, 3.005], [0.527, 0.818, 1.614], [1.931, 1.065, 8.742], [4.998, 0.984, 4.613], [4.797, 6.999, 9.752], [5.468, 7.678, 4.017], [5.6, 3.997, 5.146], [4.566, 8.016, 6.638], [0.274, 8.849, 10.36], [6.518, 6.427, 6.011], [0.458, 0.691, 6.806], [10.431, 2.785, 0.234], [4.642, 2.662, 1.046], [1.382, 4.319, 10.022], [2.992, 1.083, 2.619], [5.353, 2.107, 6.951], [6.134, 9.166, 8.295], [2.134, 6.863, 9.608], [10.566, 7.024, 1.596], [7.128, 0.891, 8.445], [4.18, 10.57, 6.743], [9.77, 9.549, 2.039], [3.348, 9.067, 3.907], [9.978, 5.003, 6.928], [7.117, 6.249, 0.375], [6.091, 2.938, 9.638], [3.932, 3.52, 3.319], [2.33, 5.577, 5.041], [7.75, 1.242, 5.335], [8.563, 3.81, 4.491], [6.441, 8.851, 0.308], [8.602, 8.948, 9.25], [7.333, 3.986, 6.962], [0.075, 8.863, 7.743], [4.509, 1.113, 9.155], [2.783, 0.449, 0.129], [8.733, 10.117, 6.86], [6.59, 0.839, 0.532], [0.588, 7.796, 5.053], [10.207, 0.183, 9.145], [6.675, 2.791, 3.31], [4.144, 7.446, 1.679], [5.923, 5.231, 2.698], [7.173, 5.938, 8.334], [7.392, 3.315, 0.939], [1.897, 3.165, 1.687], [8.876, 4.958, 1.928]], "Si": [[1.24, 1.533, 5.549], [6.13, 2.398, 0.374], [9.614, 6.273, 2.639], [0.431, 2.433, 1.556], [3.159, 0.279, 9.402], [10.687, 3.778, 9.795], [10.233, 9.338, 9.134], [3.015, 10.622, 1.579], [6.165, 5.248, 7.119], [0.369, 1.205, 8.366], [0.341, 3.903, 7.028], [3.36, 2.577, 2.11], [4.28, 1.199, 6.033], [5.507, 3.925, 3.522], [10.221, 3.828, 4.282], [4.569, 9.287, 7.668], [5.814, 1.781, 8.498], [1.162, 6.43, 4.339], [6.207, 10.201, 1.206], [5.866, 7.849, 5.598], [8.505, 9.006, 3.016], [7.877, 10.441, 5.491], [2.962, 8.094, 2.673]], "Zr": [[10.191, 0.507, 3.225], [10.74, 9.49, 5.862], [6.685, 7.501, 9.642], [5.143, 9.978, 3.845], [6.264, 7.119, 2.188], [2.875, 5.159, 8.957], [3.362, 4.187, 5.971], [3.253, 8.081, 10.51]]}}, "run_times": ["melt and quench on the learned potential PET-MAD-S 1.6 (with VASP's single points, to correct its pressure), 6 runs (100 to 103 atoms): 3,040 to 9,705 s each on 4 vCPUs (AMD EPYC, Intel Xeon).", "r²SCAN+rVV10 relaxation in VASP, 6 runs (100 to 103 atoms): 219 to 739 s each on 16 vCPUs (AMD EPYC, Intel Xeon).", "r²SCAN response to a field in VASP, 4 runs (100 to 103 atoms): 1,398 to 2,138 s each on 16 vCPUs (AMD EPYC, Intel Xeon).", "r²SCAN+rVV10 force constants in VASP, 4 runs (100 to 103 atoms): 385 to 809 s each on 16 vCPUs (AMD EPYC, Intel Xeon).", "r²SCAN+rVV10 elastic constants in VASP, 6 runs (100 to 103 atoms): 631 to 1,169 s each on 16 vCPUs (AMD EPYC).", "HSE06 levels in VASP, 4 runs (100 to 103 atoms): 152 to 258 s each on 16 vCPUs (AMD EPYC).", "r²SCAN optical spectrum in VASP, 4 runs (100 to 103 atoms): 429 to 657 s each on 16 vCPUs (AMD EPYC, Intel Xeon)."]}